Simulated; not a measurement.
{"formula": "BiGaIr2S6", "space_group": "P2_1/m", "property": "point defect", "of": {"defect": "Bi on Ir's site", "site": ["Ir", "2e", 0.4572, 0.25, 0.3532]}, "method": {"name": "DD-RSH-CAM supercell at one k-point, with the atoms held where r²SCAN left them after a search in PBEsol, and corrected for its size", "program": "VASP 6.6.1, with our DFT code for the band gap and the permittivities, and pydefect 0.10.1 for the correction"}, "notes": ["Charges from +2 to 0 were calculated, in a supercell of 60 atoms whose images lie 10.6 Å apart. There, at one mean-value k-point, away from Γ, VASP relaxed eleven defect structures with PBEsol, and then, with r²SCAN, the best at each charge that the defect held. A relaxation stops, often at its first step in the second functional, once it is predicted to gain under 4 meV more in the first or 8 meV in the second, and that gain is counted. One that runs out of steps may have up to 50 meV left. The size correction (after Kumagai and Oba) uses a static permittivity of 13 to 26 by axis. Of two sites it is on the one that is lowest at a charge of +2, by 0.06 eV in PBEsol. Its other charges were started only there, and on another site its levels may differ.", "Only the nearest neighbours are listed, so longer bonds may be left out."], "caution": "Some of these results are doubtful; see the notes after them.", "structure": {"cell": {"a": 10.56, "b": 3.683, "c": 11.565, "beta": 116.24}, "sites": [["Bi", "2e", 0.0995, 0.25, 0.372], ["Ga", "2e", 0.6623, 0.25, 0.9211], ["Ir", "2e", 0.2516, 0.25, 0.7526], ["Ir", "2e", 0.4572, 0.25, 0.3532], ["S", "2e", 0.0499, 0.25, 0.7963], ["S", "2e", 0.2537, 0.25, 0.1446], ["S", "2e", 0.4587, 0.25, 0.7228], ["S", "2e", 0.6322, 0.25, 0.5699], ["S", "2e", 0.6399, 0.25, 0.107], ["S", "2e", 0.8554, 0.25, 0.3917]], "relaxed_in": "r²SCAN", "starting_structure": "a calculated one from the Open Quantum Materials Database"}, "values": {"host_band_gap_eV": 1.76, "stable_charges": [2, 1, 0], "further_charges_may_be_stable": true, "transition_levels": [{"charges": "+2/+1", "above_valence_band_eV": 0.32, "below_conduction_band_eV": 1.43}, {"charges": "+1/0", "above_valence_band_eV": 0.62, "below_conduction_band_eV": 1.14}]}, "ground_state": {"method": "r²SCAN", "program": "our DFT code", "energy_above_hull_meV_per_atom": 28, "magnetic_order": "none"}, "notes_on_the_results": {"notes": ["VASP then ran DD-RSH-CAM on three of the defect's structures and on the perfect cell, with the atoms held. Those are the states that were stable in r²SCAN or might become so, and the hybrid hasn't tested any other charge. The valence-band top is the perfect cell's highest level, moved by r²SCAN's step from its k-point to the true top, and the gap of 1.8 eV is DD-RSH-CAM's by our DFT code. These values leave out spin–orbit coupling, which narrows the ground state's gap by 0.07 eV. DD-RSH-CAM's share of exact exchange falls from 100% at short range to 9% at long range, which is the inverse of the crystal's electronic permittivity, and is half way between at 0.4 Å. Where a band edge is made of d levels whose shell isn't full, DD-RSH-CAM's gap can be far too wide: by 1 to 3 eV in the monoxides from MnO to NiO (Liu et al., 2020, J. Phys.: Condens. Matter 32, 015502). In our tests it is 0.7 eV too wide in TiO₂, whose shell is empty, and in LiCoO₂, whose cobalt has no moment, it is 6.5 eV where HSE06 gives 4.2.", "As the Fermi level rises through the gap, the defect's charge goes from +2 to +1, then 0. (+2/+1) lies 0.32 eV above the valence-band top and 1.43 eV below the conduction-band bottom. (+1/0) lies 0.62 eV above the valence-band top and 1.14 eV below the conduction-band bottom. No negative state was found to be stable in the gap.", "Counting from the valence-band top, the study from r²SCAN's energies, in HSE06's gap of 1.6 eV, has (+2/+1) at 0.37 eV; (+1/0) at 0.64 eV. That puts (+2/+1) 1.27 eV and (+1/0) 1.01 eV below HSE06's conduction-band bottom.", "At a charge of +2, it has 6 S at 2.61 to 2.76 Å, where Ir had 6 S at 2.37 to 2.42 Å. At a charge of +1, with one unpaired electron, it has 6 S at 2.62 to 2.81 Å, where Ir had 6 S at 2.37 to 2.42 Å. At a charge of 0, it has 6 S at 2.64 to 2.84 Å, where Ir had 6 S at 2.37 to 2.42 Å.", "No run was made at a negative charge, since the search stops where PBEsol shows no level of the defect's own for more electrons, so such a state isn't ruled out.", "The remaining notes are on the crystal's structure and ground state.", "Spin–orbit coupling narrows the gap in r²SCAN little, if at all. In our tests on such compounds of Pb, Bi or Po, that gap was typically 20 to 30% narrower than HSE06's, which may itself be too wide."], "on_the_method": {"known_error": "This sort of defect wasn't checked systematically, but donors' levels deeper than 0.1 eV were 0.4 eV from measured ones on average, and anion vacancies' 0.2 eV."}}, "run_times": {"this_property": ["Our DFT code, r²SCAN DFPT permittivity and Born charges with their ground state (20 atoms, 70 k-points, further k-points of its own for the field's response): 2.6 min on 16 vCPUs (AMD EPYC).", "Our DFT code, RPA@r²SCAN dielectric matrix at one q-point with its ground state (20 atoms, 3 k-points, 1,683 empty bands, 150 eV screening cutoff): 69 s on 16 vCPUs (AMD EPYC).", "Our DFT code, DD-RSH-CAM single point (20 atoms, 48 k-points): 2.6 min on 32 vCPUs (AMD EPYC).", "Our DFT code, DD-RSH-CAM's screened stand-in single point with band energies (20 atoms, 48 k-points, bands at 4 k-points): 3.7 min on 32 vCPUs (AMD EPYC).", "Our DFT code, r²SCAN single point (20 atoms, 24 k-points): 22 s on 4 vCPUs (AMD EPYC).", "Our DFT code, r²SCAN single point (20 atoms, 100 k-points): 16 s on 16 vCPUs (AMD EPYC).", "Our DFT code, HSE06 single point with band energies (20 atoms, 48 k-points, bands at 4 k-points): 3.1 min on 32 vCPUs (AMD EPYC).", "Our DFT code, r²SCAN single point with band energies (20 atoms, 70 k-points, bands at 4 k-points): 10 s on 16 vCPUs (AMD EPYC).", "Our DFT code, r²SCAN DFPT Γ-point phonons, permittivity and Born charges with their ground state (20 atoms, 70 k-points, further k-points of its own for the field's response): 3.5 min on 16 vCPUs (AMD EPYC).", "pydefect, finite-size charge corrections, 10 runs: 2 to 3 s each on 4 vCPUs (AMD EPYC), summing to 26 s.", "Its runs, timed or not, include those on the perfect crystal, and the semilocal search for the defect's structures."]}}